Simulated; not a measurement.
{"formula": "Ti6VZn5", "space_group": "Cmmm", "property": "magnetic ground state among collinear orders", "method": {"name": "r²SCAN", "program": "dft", "known_error": "On metals of V to Ni other than oxides and halides in our tests, it told rightly whether a magnet has a net moment or is an antiferromagnet in 82 of 96, made strong magnets' net moments 14% too large on average, and gave moments to 13 of 22 that have no magnetic order. Its competing phases and elements may have used any of our builds. Put on one zero, their energies agreed within 0.13 meV per atom in nine of ten, but about one magnetic run in fifty ended in another state."}, "notes": ["The moments are spins alone, and a site's is that within a sphere whose radius is about 0.4 of its atom's shortest bond.", "A label such as Ti1 counts that element's sites, in the structure's order.", "Plain r²SCAN's moments in the antiferromagnetic metals that we tested were about right where the measured ones are large, but 1 to 2 μB too high where those are about 2 μB or less. Plain r²SCAN also gives moments, small or large, to many metals that have no magnetic order."], "caution": "Some of these results are doubtful; see the notes after them.", "structure": {"cell": {"a": 4.457, "b": 13.365, "c": 6.222}, "sites": [["Ti", "4k", 0, 0, 0.2461], ["Ti", "8n", 0, 0.3334, 0.2442], ["V", "2b", 0.5, 0, 0], ["Zn", "2c", 0.5, 0, 0.5], ["Zn", "4i", 0, 0.1621, 0], ["Zn", "4j", 0, 0.1668, 0.5]], "relaxed_in": "r²SCAN", "starting_structure": "a calculated one from the Alexandria database"}, "values": {"magnetic_order": "antiferromagnetic", "kind_of_order_is_decided_in_this_method": true, "net_moment_μB_per_formula_unit": 0.0, "site_moments_μB": {"Ti1": [0.35, -0.35], "Ti2": [0.39, -0.39], "V": [1.81, -1.81]}, "list_of_orders": [{"order": "the ground state's order (spins opposed in none of the V–V pairs at 4.45 Å, all at 6.23 Å and none at 7.03 Å)", "energy_meV_per_magnetic_atom": -77}, {"order": "spins opposed in none of the V–V pairs at 4.45 Å, all at 6.23 Å and all at 7.03 Å", "energy_meV_per_magnetic_atom": -65}, {"order": "spins opposed in none of the V–V pairs at 4.45 Å, none at 6.23 Å and all at 7.03 Å", "energy_meV_per_magnetic_atom": -56}, {"order": "parallel spins on V", "energy_meV_per_magnetic_atom": 0}, {"order": "spins opposed in all of the V–V pairs at 4.45 Å, none at 6.23 Å and half at 7.03 Å (1.4 μB on V)", "energy_meV_per_magnetic_atom": 45}]}, "ground_state": {"method": "r²SCAN", "program": "dft", "energy_above_hull_meV_per_atom": 19}, "notes_on_the_results": {"notes": ["By their coarse meshes of k-points, the list's energies can be several meV off.", "Spins are parallel out to 4.46 Å, and opposed in all of the V–V pairs at 6.22 Å and in none at 7.04 Å. The spins form alternating (001) layers, 6.2 Å apart.", "This is the lowest state found from seven collinear starts. The list's distances and energies, per V, are from rougher runs with fewer k-points, on the structure relaxed from parallel spins. With the two compared states relaxed and with the full k-points, this state lies 87 meV per V below the state whose large V spins are parallel. The list leaves out further states, from +78 up."]}}